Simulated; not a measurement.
{"formula": "Al2SbSe4", "space_group": "P4/nnc", "property": "band gap under pressure", "method": {"name": "r²SCAN+rVV10, from cells of slightly less and more volume with the shape and atoms relaxed, at 0 K", "program": "dft", "known_error": "In our tests of r²SCAN on nine mostly stiff crystals without moments, the gap's dE/d ln V was on average 1.0 eV from the measured one and its dE/dP 7 meV per GPa, though a soft crystal's error per GPa can be many times that."}, "notes": ["The slopes leave out spin–orbit coupling, which can change them.", "The remaining notes are on the crystal's structure and ground state.", "The gap in r²SCAN+rVV10 is typically 20 to 30% too narrow, by our tests.", "With spin–orbit coupling a gap in r²SCAN+rVV10 is usually too narrow, so it needn't be nearer the real one than the gap without."], "caution": "Some of these results are doubtful; see the notes after them.", "structure": {"origin_choice": 2, "cell": {"a": 7.705, "c": 12.437}, "sites": [["Al", "4c", 0.25, 0.75, 0.75], ["Al", "4d", 0.25, 0.75, 0], ["Sb", "4e", 0.25, 0.25, 0.1278], ["Se", "16k", 0.0853, 0.5787, 0.6258]], "relaxed_in": "r²SCAN+rVV10", "starting_structure": "a guess, made by putting other elements into another crystal's structure, and relaxing or resizing it with learned potentials"}, "values": {"gap_slope_with_pressure_meV_per_GPa": 51.2, "gap_slope_with_log_volume_eV": -1.3, "least_direct_gap_slope_with_log_volume_eV": null, "hydrostatic_bulk_modulus_GPa": 25.5}, "ground_state": {"method": "r²SCAN+rVV10", "program": "dft", "energy_above_hull_meV_per_atom": 0, "band_gap_eV": 2.33, "band_gap_with_spin_orbit_eV": 2.16, "magnetic_order": "none"}, "notes_on_the_results": {"notes": ["With 2% less and more volume (steps of 0.02 in ln V), and the shape and atoms relaxed, the pressure changes by +0.54 and −0.48 GPa, which is a bulk modulus of 25.5 GPa. Each 1% of volume changes a by 0.42% and c by 0.16%.", "The r²SCAN+rVV10 gap changes by +26 meV when squeezed and by −26 meV when stretched, so dE/d ln V is −1.30 eV and dE/dP is 51.2 meV per GPa.", "The least direct gap changes by −3 meV when squeezed and by −8 meV when stretched. Those make no single slope. The squeezed side alone gives a dE/d ln V of 0.16 eV and the stretched side −0.41, and neither counts as a result.", "The remaining notes are on the crystal's structure and ground state.", "The ground state's band edges weren't searched for again with spin–orbit coupling, so its gap with that may be too wide."]}, "run_times": {"this_property": ["r²SCAN+rVV10 relaxation in a fixed cell, 5 runs (28 atoms, 75 k-points): from 24 s (3 steps) to 33 s (4 steps) on 16 vCPUs (AMD EPYC), summing to 2.2 min.", "r²SCAN+rVV10 single point with band energies, 3 runs (28 atoms, 18 k-points, bands at 26 k-points): 14 to 19 s each on 16 vCPUs (AMD EPYC), summing to 48 s.", "Together these used 49 vCPU-minutes."]}}